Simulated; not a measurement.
{"formula": "HfN", "space_group": "Fm-3m", "property": "the elastic constants, and the bulk, shear and Young's moduli", "method": {"name": "small strains, starting from the crystal as relaxed in r²SCAN+D3", "program": "our DFT code", "run_in": "r²SCAN+D3", "as_run": ["Our DFT code strained the relaxed crystal, in r²SCAN+D3."], "in_general": "The cell is strained slightly along each independent direction, its atoms are relaxed, and the elastic constants are read from the stresses, in the ground state's own method and magnetic order. The moduli are Hill's means for a dense polycrystal at 0 K. They say how a perfect crystal gives at first, and nothing of when it yields or breaks. Our DFT code, VASP or ABINIT gives the forces and stresses, and our own scripts fit the constants to them. Outside our DFT code they also relax the atoms, and they correct VASP's stress for its cutoff."}, "notes": ["Our DFT code strained the relaxed crystal, in r²SCAN+D3."], "values": {"bulk_modulus_in_GPa": 290, "shear_modulus_in_GPa": 169, "Young's_modulus_in_GPa": 424}, "structure": {"cell": {"a": 4.512}, "sites": [["Hf", "4a", 0, 0, 0], ["N", "4b", 0.5, 0.5, 0.5]], "relaxed_in": "r²SCAN+D3", "starting_structure": "a measured one from the Crystallography Open Database"}, "notes_on_the_results": {"notes": ["Elastic constants in GPa (atoms relaxed under strains of about 2%): C₁₁ = 631, C₁₂ = 119, C₄₄ = 127.", "A polycrystal, by Hill's mean: bulk modulus 290 GPa, shear modulus 169 GPa, Young's modulus 424 GPa, Poisson's ratio 0.26."]}, "run_times": {"this_calculation": ["Our DFT code, r²SCAN+D3 relaxation in a fixed cell for the elastic constants, 2 runs (2 atoms, 26×26×26 k-mesh, 1 step): 10 to 29 s each on 16 vCPUs (Intel Xeon)."]}}